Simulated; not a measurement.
{"formula": "Sr4Tc3O10", "space_group": "I4/mmm", "property": "refractive index and optical absorption", "method": {"name": "r²SCAN by independent particles, moved to HSE06's gap, without excitons, local fields, phonons or spin–orbit coupling", "program": "dft", "known_error": "We have no test on magnets, and in our tests on 54 other crystals with direct gaps over 1.2 eV, it missed the refractive index measured below the gap by 3% on average."}, "notes": ["In a magnet one shift for all transitions is crude, and those within an ion's own shell, which colour many such crystals, are missing.", "The onsets share the error of HSE06's gap. In our one test on a magnet of a 4d or 5d metal HSE06's gap was about 2 eV wider than the measured one, and in 44 magnetic insulators of 3d metals it missed by 0.7 eV on average.", "The remaining notes are on the crystal's structure and ground state.", "r²SCAN can choose the wrong magnetic order, or give one to a crystal that really has none."], "caution": "The crystal's structure or ground state is in some doubt; see the notes after the results.", "values": {"refractive_index_at_long_wavelengths": 2.38, "electronic_permittivity": 5.64, "refractive_index_at_589_nm": 2.55, "refractive_index_at_589_nm_by_polarisation": {"across c": 2.6, "along c": 2.47}, "birefringence_at_long_wavelengths": 0.08, "birefringence_at_589_nm": 0.131, "abbe_number": 8.4, "onset_of_direct_absorption_at_1_per_μm_eV": 3.24, "onset_above_band_gap_eV": 0.41, "onset_of_direct_absorption_at_10_per_μm_eV": 3.33, "direct_absorption_at_589_nm_per_μm": 0, "efficiency_of_an_ideal_solar_cell_0.5_μm_thick_by_direct_absorption_percent": 2.4}, "structure": {"cell": {"a": 3.951, "c": 28.477}, "sites": [["Sr", "4e", 0, 0, 0.2969], ["Sr", "4e", 0, 0, 0.4311], ["Tc", "2a", 0, 0, 0], ["Tc", "4e", 0, 0, 0.1407], ["O", "4c", 0, 0.5, 0], ["O", "4e", 0, 0, 0.0698], ["O", "4e", 0, 0, 0.2113], ["O", "8g", 0, 0.5, 0.1399]], "relaxed_in": "r²SCAN", "starting_structure": "a calculated one from the Alexandria database"}, "ground_state": {"method": "r²SCAN", "program": "dft", "energy_above_hull_meV_per_atom": 2, "magnetic_order": "antiferromagnetic"}, "notes_on_the_results": {"notes": ["Every transition is moved up by 1.35 eV, which makes the least direct gap 3.04 eV, as in HSE06. The band gap in HSE06 is 2.83 eV, and without phonons nothing is absorbed between the two.", "The transition across r²SCAN's least direct gap is forbidden or nearly so: its Kane energy 2|p|²/m is under 0.01 eV. The first transition at that point whose mean Kane energy is 1 eV or more lies 0.67 eV higher.", "Some polarisation reaches 1 per μm at 3.20 eV, and at 3.29 eV all of them do, a spread of 0.09 eV. By axis, it is first reached at 3.29 eV across c and 3.20 eV along c.", "Up to 10 eV, the mean ε₂, smoothed by 0.1 eV, has peaks of 15 at 3.6 eV, 6.3 at 6.4 eV and 6.3 at 8.3 eV.", "Sunlight (AM1.5G) offers 2.8 mA/cm² above the band gap of 2.83 eV, of which a film 500 nm thick on a mirror, with no reflection at its front, absorbs 1.0 by direct transitions. With only the radiative loss of a perfect absorber with that gap, a film's efficiency would be 2.4%.", "The remaining notes are on the crystal's structure and ground state.", "Without a U, the gap in r²SCAN of a compound with moments on an open d shell can be several times too narrow."]}, "run_times": {"this_property": ["HSE06 single point with band energies (34 atoms, 20 k-points, bands at 6 k-points, spin-polarised): 3.0 min on 16 vCPUs (Intel Xeon).", "r²SCAN single point with independent-particle optics (34 atoms, 96 k-points, 48-point k-mesh for the optics, 313 bands, k·p interpolation between the k-points, spin-polarised): 3.0 min on 16 vCPUs (Intel Xeon).", "r²SCAN single point with independent-particle optics (34 atoms, 96 k-points, 1 k-point for the optics, 118 empty bands, spin-polarised): 2.4 min on 16 vCPUs (Intel Xeon).", "Together these used 2.2 vCPU-hours."]}}